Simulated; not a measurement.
{"formula": "Mg2MnBr6", "space_group": "P-31m", "property": "band gap", "method": {"name": "HSE06, without phonons or spin–orbit coupling", "program": "dft"}, "notes": ["Whether the gap is direct is judged in the zone of the magnetic cell, which is twice as large as the crystal's primitive cell and folds its bands.", "Excitations within a partly filled d shell can absorb light far below this gap.", "The remaining notes are on the crystal's structure and ground state.", "r²SCAN+U+rVV10 can choose the wrong magnetic order, or give one to a crystal that really has none."], "values": {"band_gap_eV": 5.01, "gap_type": "direct", "least_direct_gap_eV": 5.01, "sizes_of_the_largest_moments_within_atomic_spheres_μB": {"Mn": 4.56}}, "structure": {"cell": {"a": 6.649, "c": 6.258}, "sites": [["Mg", "2c", "1/3", "2/3", 0], ["Mn", "1a", 0, 0, 0], ["Br", "6k", 0.336, 0, 0.2406]], "relaxed_in": "r²SCAN+U+rVV10 (U = 1.7 eV on Mn)", "starting_structure": "a calculated one from the Alexandria database"}, "ground_state": {"method": "r²SCAN+U+rVV10", "program": "dft", "energy_above_hull_meV_per_atom": 0, "band_gap_eV": 4.29, "magnetic_order": "antiferromagnetic"}, "notes_on_the_results": {"on_the_method": {"known_error": "We have no test on such salts of divalent manganese, and in our tests on ten ionic halides without moments, to which it gave 4 to 6 eV, HSE06 was 1.1 to 2.6 eV narrower than the measured band gap."}}, "run_times": {"this_property": ["HSE06 single point with band energies (18 atoms, 12 k-points, bands at 3 k-points, spin-polarised): 40 s on 16 vCPUs (Intel Xeon)."]}}